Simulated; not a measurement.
{"formula": "FeSn2(BO3)2", "space_group": "C2/m", "property": "lattice thermal conductivity", "of": {"temperature_K": 600}, "method": {"name": "the phonons' Boltzmann equation with three-phonon, four-phonon and isotope scattering but none by spins, and wave-like tunnelling between branches, on forces from r²SCAN+U+rVV10", "program": "The DFT code, phono3py 4.13 and FourPhonon 1.3, with our own scripts for the force constants", "known_error": "Our test against measurement left out runs that failed such a check."}, "notes": ["The crystal is taken as perfectly ordered, and any mixing of its elements on one kind of site, as in a solid solution, would usually lower the conductivity, and greatly if their masses differ widely.", "An element's sites are numbered in the order in which the structure lists them.", "Wavevectors q are in the reciprocal axes of the conventional cell.", "The values leave out spin–orbit coupling.", "The remaining notes are on the crystal's structure and ground state.", "In our tests on oxides, the gap in r²SCAN with a U missed measured ones by 0.5 eV on average, and was about as often too wide as too narrow.", "r²SCAN+U+rVV10 can choose the wrong magnetic order, or give one to a crystal that really has none."], "caution": "Some of these results are doubtful; see the notes after them.", "structure": {"cell": {"a": 8.021, "b": 5.64, "c": 6.283, "beta": 96.93}, "sites": [["Fe", "2a", 0, 0, 0], ["Sn", "4i", 0.2901, 0, 0.6714], ["B", "4i", 0.3982, 0, 0.1517], ["O", "4i", 0.2568, 0, 0.0064], ["O", "8j", -0.0192, 0.2938, 0.2241]], "relaxed_in": "r²SCAN+U+rVV10 (U = 2.5 eV on Fe)", "starting_structure": "a calculated one from the Open Quantum Materials Database"}, "values": {"conductivity_W_per_m_K": null}, "ground_state": {"method": "r²SCAN+U+rVV10", "program": "dft", "energy_above_hull_meV_per_atom": 152, "magnetic_order": "antiferromagnetic"}, "notes_on_the_results": {"notes": ["Those differ slightly, which adds to the error of any difference between the runs, and can by itself fail a check.", "The conductivity isn't settled, since much of the heat would pass by tunnelling between modes, which this method overestimates in a crystal of weakly bound layers, chains or molecules.", "The solution itself came to 1.39 W/(m K), as a mean over directions. That and the figures below may be far off, and count as no values. The force constants were fitted to the forces in 64 randomly displaced supercells, with Born charges found by perturbation theory with PBEsol+U, on the crystal as relaxed in that, with a U of 3.5 eV on Fe.", "By direction, the solution came to 1.66 W/(m K) along a, 1.65 along b and 0.88 along c. The lowest isn't settled, since much of it is tunnelling between modes, which this method overestimates across weakly bound layers or chains.", "The forces are those of the antiferromagnetic state that was calculated, at 0 K. Its spins or orbitals then have less symmetry than the crystal, so the fit averages the force constants over their domains, and misses the harmonic forces by 1.7%. Heat that the spins carry is left out, and so is their scattering of phonons. That scattering would lower the lattice's part, above all where the spins are disordered. In our test at 300 K, MnF₂, MnO and MnTe, and NiO and Fe₂O₃ with a U, came out at 0.7 to 1.4 times their measured conductivities, but Cr₂O₃ at 3.4 times.", "The heat capacity is 2.82 MJ/(m³ K). In displacements as large as classical thermal motion's, the cubic forces are 20% of the harmonic ones. The strongest bonds set that figure, which says little of a loosely held atom. Over all the modes, most of which carry little heat, the phonons' widths are on average 7.4% of their frequencies. Four-phonon collisions make 17% of the scattering of those that carry the heat.", "Half of the heat is carried by phonons below 46 cm⁻¹, and nine tenths below 202, in a spectrum that reaches 1374 and whose widest gap runs from 921 to 1151. Half is carried by free paths of over 6.2 nm, in modes that hold 1.4% of the heat capacity. Half is carried by phonons that are faster than 2.0 km/s, and half by those that live longer than 3.0 ps. These medians follow whichever modes still carry the heat, so more scattering can raise them.", "By frequency, in steps of 50 cm⁻¹ from zero, the shares of the heat are 56, 25, 3, 7, 4, 1 and 1%, with 4% above 350. By branch, counted from the lowest at each wavevector, the first 6 carry 23, 26, 24, 4, 3 and 2%, and the other 27 together 18%.", "These are the 8 modes with the largest shares of the heat on this mesh of 882 wavevectors, each with its number of equivalent wavevectors, its frequency, speed and lifetime, and their joint share: branch 3 at q = (1/7, 1/9, 0), ×4, 37 cm⁻¹, 4.2 km/s, 6.5 ps, 2.3%; branch 2 at q = (0, 0, 1/7), ×2, 15 cm⁻¹, 2.3 km/s, 29 ps, 2.2%; branch 3 at q = (0, 1/9, 1/7), ×4, 34 cm⁻¹, 3.8 km/s, 6.2 ps, 2.0%; branch 3 at q = (0, 0, 1/7), ×2, 22 cm⁻¹, 2.7 km/s, 18 ps, 1.9%; branch 3 at q = (0, 1/9, 0), ×2, 30 cm⁻¹, 4.4 km/s, 8.1 ps, 1.8%; branch 2 at q = (0, 1/9, 0), ×2, 16 cm⁻¹, 2.4 km/s, 26 ps, 1.8%; branch 1 at q = (0, 0, 1/7), ×2, 12 cm⁻¹, 1.9 km/s, 29 ps, 1.6%; branch 1 at q = (0, 1/9, 1/7), ×4, 19 cm⁻¹, 2.4 km/s, 12 ps, 1.5%. The modes nearest Γ also stand for the longer waves that the mesh misses, so their shares, and those of the lowest frequencies, depend on the mesh. The four-phonon rates are sampled at random, so the lifetime and share of a mode that is scattered mostly that way can be far off.", "It would be 17% higher without four-phonon scattering, 1% higher with one isotope of each element, and 1% lower by relaxation times, which treat every collision as resisting the flow. Tunnelling between modes gives 28% of it, or 0.39 W/(m K), which is left out of the shares of the heat above. Our own correction for the longest sound waves, which phono3py's mesh samples poorly, gives 8% of the conductivity. In grains of 100 nm, whose walls scatter every phonon, it is 1.28 W/(m K), or 92% as much. That includes 0.39 W/(m K) of tunnelling, which was calculated again with the walls' scattering added to the modes' widths. Of the heat in those grains, tunnelling aside, half is carried below 49 cm⁻¹ and nine tenths below 215, and the lowest three branches carry 70%. Tunnelling isn't calculated again for the mean values without four-phonon scattering and with one isotope of each element, but is held at 0.39 W/(m K).", "By the fitted force constants, the lowest optical mode at Γ is 77 cm⁻¹, with 90% of its kinetic energy on Sn; and the lowest mode of the waves that double the cell, at q = (0, 0, 1/2), is 38 cm⁻¹, moving the atoms mostly along a, with 58% of its kinetic energy on Sn, 23% on O (15% on O2) and 14% on Fe. Under 40 cm⁻¹ the fit can be off by tens of cm⁻¹, and can hide a weak instability. A mode can be low because its atoms are heavy, so these shares needn't show which atom is held most loosely.", "At 600 K its phonons are strongly damped. Heat then also shifts their frequencies, which is left out, and can change the value by a third or more.", "A separate calculation of its harmonic spectrum, by frozen waves, found no imaginary mode at its own wavevectors.", "The remaining notes are on the crystal's structure and ground state.", "The crystal's relaxation moved far from the starting structure."]}, "run_times": {"this_property": ["Drawing of randomly displaced supercells: 2 s on 4 vCPUs (AMD EPYC).", "r²SCAN+U+rVV10 single point, 59 runs (spin-polarised): from 44 s (66 atoms, 2×2×2 k-mesh) to 8.4 min (110 atoms, 2×2×2 k-mesh) on 16 vCPUs (AMD EPYC), summing to 3.0 h.", "r²SCAN+U+rVV10 single point, with its SCF unconverged, 9 runs (spin-polarised): from 16 min (110 atoms, 4 k-points) to 31 min (110 atoms, 2×2×2 k-mesh) on 16 vCPUs (AMD EPYC), summing to 3.4 h.", "r²SCAN+U+rVV10 single point, 9 runs (spin-polarised): from 16 min (88 atoms, 2×2×2 k-mesh) to 55 min (110 atoms, 2×2×2 k-mesh) on 32 vCPUs, summing to 4.9 h.", "PBEsol+U single point, 4 runs (22 atoms, spin-polarised): from 10 s (24 k-points, light settings) to 30 s (40 k-points) on 4 vCPUs (AMD EPYC), summing to 69 s.", "PBEsol+U search for the lowest filling of the orbitals, 2 runs (22 atoms, 12 k-points, spin-polarised, light settings): 13 to 47 s each on 4 vCPUs (AMD EPYC).", "PBEsol+U relaxation, 2 runs (22 atoms, spin-polarised): 24 s (140 k-points, 2 steps) and 51 s (40 k-points, 13 steps) on 16 vCPUs (AMD EPYC).", "PBEsol+U single point with band energies, 2 runs (22 atoms, 140 k-points, spin-polarised): 26 s (bands at 52 k-points) and 27 s (bands at 155 k-points) on 16 vCPUs (AMD EPYC).", "PBEsol+U DFPT permittivity and Born charges with their ground state (22 atoms, 60 k-points, further k-points of its own for the field's response, spin-polarised): 2.4 min on 16 vCPUs (AMD EPYC).", "phono3py and FourPhonon, phonon Boltzmann transport with three-phonon scattering and randomly sampled four-phonon processes, after a fit of force constants to given forces (11 atoms, 882 three-phonon q-points): 5.0 min on 16 vCPUs (Intel Xeon).", "Together these used 260 vCPU-hours."]}}